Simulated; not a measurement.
{"formula": "Sc6InP2Se3", "space_group": "C2/m", "property": "electric field gradients and quadrupole couplings", "method": {"name": "r²SCAN", "program": "dft", "known_error": "In our tests on 74 crystals, 83 quadrupole couplings of various elements lay typically 10% from the measured ones, and within 25% four times in five, though small ones can be far off."}, "notes": ["The gradients are for atoms at rest. Vzz is the tensor's principal value of largest size. A coupling is the size of eQVzz/h, for the isotope's tabulated quadrupole moment Q (Stone, IAEA, INDC(NDS)-0833, 2021). A site's number counts its element's sites in the structure's order.", "Spin–orbit coupling is left out, which can move the gradients at and beside In. In our tests it moved some heavy elements' by next to nothing, and Bi's in Bi₂Se₃ by over half."], "caution": "Some of these results are doubtful; see the notes after them.", "values": {"sites": {"Sc1": {"Vzz_1e21_V_per_m2": -1.62, "asymmetry": 0.06, "isotope": "45Sc", "quadrupole_coupling_size_MHz": 8.59, "highest_NQR_line_MHz": 1.84}, "Sc2": {"Vzz_1e21_V_per_m2": 0.31, "asymmetry": 0.09, "isotope": "45Sc", "quadrupole_coupling_size_MHz": 1.66, "highest_NQR_line_MHz": 0.355}, "Sc3": {"Vzz_1e21_V_per_m2": 1.5, "asymmetry": 0.05, "isotope": "45Sc", "quadrupole_coupling_size_MHz": 8.0, "highest_NQR_line_MHz": 1.71}, "In": {"Vzz_1e21_V_per_m2": 11.8, "asymmetry": 0.37, "Vzz_axis": "along b", "isotope": "115In", "quadrupole_coupling_size_MHz": 221, "highest_NQR_line_MHz": 36.4}, "P": {"Vzz_1e21_V_per_m2": 0.35, "asymmetry": 0.08}, "Se1": {"Vzz_1e21_V_per_m2": 3.51, "asymmetry": 0.71}, "Se2": {"Vzz_1e21_V_per_m2": 2.39, "asymmetry": 0.08}}}, "structure": {"cell": {"a": 16.978, "b": 3.802, "c": 7.91, "beta": 103.79}, "sites": [["Sc", "4i", 0.1713, 0, 0.1047], ["Sc", "4i", 0.1741, 0, 0.5706], ["Sc", "4i", 0.4943, 0, 0.7344], ["In", "2a", 0, 0, 0], ["P", "4i", 0.3322, 0, 0.6634], ["Se", "2c", 0, 0, 0.5], ["Se", "4i", 0.3341, 0, 0.1695]], "relaxed_in": "r²SCAN", "starting_structure": "a calculated one from the Alexandria database"}, "ground_state": {"method": "r²SCAN", "program": "dft", "energy_above_hull_meV_per_atom": 92, "magnetic_order": "none"}, "notes_on_the_results": {"notes": ["By Löwdin's projections, In's p orbital along the axis of Vzz holds 0.81 electrons, and the two across it 0.96 each on average. These counts move charge from anions to cations, so they compare only between sites with like neighbours, and to about 0.03 electron. In our tests an imbalance of under 0.2 electron followed the gradient poorly.", "At Sc1, Sc2, Sc3, P, Se1 and Se2, a coarser mesh of k-points may change the gradient by up to a quarter, or by 0.04 × 10²¹ V/m² where it is small."]}, "run_times": {"this_property": ["r²SCAN single point with electric field gradients, 2 runs (12 atoms): 11 s (405 k-points) and 13 s (864 k-points) on 16 vCPUs (AMD EPYC).", "r²SCAN single point (12 atoms, 405 k-points): 11 s on 16 vCPUs (AMD EPYC).", "Together these used 9.3 vCPU-minutes."]}}